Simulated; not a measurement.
{"formula": "Be2Ge2As3P", "space_group": "C2", "property": "point defect", "of": {"defect": "O on As's site", "site": ["As", "4c", 0.2501, 0.2428, 0.2199]}, "method": {"name": "HSE06 supercell at one k-point, with the atoms held where r²SCAN left them after a search in PBEsol, and corrected for its size", "program": "VASP 6.6.1, with our DFT code for the band gap and the permittivities, and pydefect 0.10.1 for the correction", "known_error": "Twenty donors' levels were 0.13 eV from measured ones on average, but the eight deeper than 0.1 eV were 0.3 off and the worst 1.2."}, "notes": ["Only the nearest neighbours are listed, so longer bonds may be left out."], "caution": "Some of these results are doubtful; see the notes after them.", "structure": {"cell": {"a": 11.984, "b": 5.35, "c": 5.342, "beta": 116.46}, "sites": [["Be", "4c", 0.1216, 0, 0.8631], ["Ge", "4c", 0.1235, 0.4864, 0.379], ["As", "2a", 0, 0.7696, 0], ["As", "4c", 0.2501, 0.2428, 0.2199], ["P", "2b", 0, 0.2189, 0.5]], "relaxed_in": "r²SCAN", "starting_structure": "a calculated one from the Open Quantum Materials Database"}, "values": {"host_band_gap_eV": 1.33, "stable_charges": [1, 0, -1, -2], "transition_levels": [{"charges": "+1/0", "above_valence_band_eV": 0.02, "below_conduction_band_eV": 1.31}, {"charges": "0/-1", "above_valence_band_eV": 0.65, "below_conduction_band_eV": 0.68}, {"charges": "-1/-2", "above_valence_band_eV": 1.26, "below_conduction_band_eV": 0.07}]}, "ground_state": {"method": "r²SCAN", "program": "our DFT code", "energy_above_hull_meV_per_atom": 3, "magnetic_order": "none"}, "notes_on_the_results": {"notes": ["Charges from +1 to −3 were calculated, in a supercell of 48 atoms whose images lie 10.0 Å apart. There, at one mean-value k-point, away from Γ, VASP relaxed 18 defect structures with PBEsol, and then, with r²SCAN, the best at each charge that the defect held. A relaxation stops, often at its first step in the second functional, once it is predicted to gain under 4 meV more in the first or 8 meV in the second, and that gain is counted. One that runs out of steps may have up to 50 meV left. The size correction (after Kumagai and Oba) uses a static permittivity of 11.7 to 12.0 by axis. Of two sites it is on the one that is lowest at a charge of +1, by 0.16 eV in PBEsol. Its other charges were started only there, and on another site its levels may differ.", "VASP then ran HSE06 on five of the defect's structures and on the perfect cell, with the atoms held. Those are the states that were stable in r²SCAN or might become so, and the hybrid hasn't tested any other charge. The valence-band top is the perfect cell's highest level, moved by r²SCAN's step from its k-point to the true top, and the gap of 1.3 eV is HSE06's by our DFT code.", "As the Fermi level rises through the gap, the defect's charge goes from +1 to 0, then −1, then −2. (+1/0) lies 0.02 eV above the valence-band top and 1.31 eV below the conduction-band bottom. (0/−1) lies 0.65 eV above the valence-band top and 0.68 eV below the conduction-band bottom. (−1/−2) lies 1.26 eV above the valence-band top and 0.07 eV below the conduction-band bottom.", "Counting from the valence-band top, the study from r²SCAN's energies, in the same gap, has (0/−1) at 0.60 eV; (−1/−2) at 1.14 eV.", "At a charge of +1, it has 2 Be at 1.69 to 1.72 Å and 2 Ge at 2.30 to 2.38 Å, where As had 2 Be at 2.25 Å and 2 Ge at 2.42 Å. At a charge of 0, with one unpaired electron and 50% of the atoms' spin on one Ge, it has 2 Be at 1.65 Å and 1 Ge at 1.98 Å, where As had 2 Be at 2.25 Å and 2 Ge at 2.42 Å (of which 1 Ge is now 2.97 Å away), and lies 0.5 Å off the site. At a charge of −1, it has 2 Be at 1.63 Å and 1 Ge at 1.97 Å, where As had 2 Be at 2.25 Å and 2 Ge at 2.42 Å (of which 1 Ge is now 2.93 Å away), and lies 0.7 Å off the site. At a charge of −2, with one unpaired electron and 42% of the atoms' spin on two Ge, it has 2 Be at 1.50 Å, where As had 2 Be at 2.25 Å and 2 Ge at 2.42 Å (of which 2 Ge are now 2.79 Å away), and lies 0.9 Å off the site.", "That near the conduction-band bottom, and at so high a charge, (−1/−2) may not lie in the gap at all, given the error of the correction for the cell's size.", "The level (+1/0) lies so near the valence-band top that the charge +1 may not be stable.", "The remaining notes are on the crystal's structure and ground state.", "At its size, the gap in r²SCAN is typically 20 to 40% too narrow, by our tests, and can be under half the real one."]}, "run_times": {"this_property": ["Our DFT code, r²SCAN single point (8 atoms, 60 k-points): 11 s on 4 vCPUs (AMD EPYC).", "Our DFT code, HSE06 single point with band energies (8 atoms, 5×5×5 k-mesh, bands at 3 k-points): 99 s on 16 vCPUs (AMD EPYC).", "Our DFT code, r²SCAN single point with band energies (8 atoms, 135 k-points, bands at 4 k-points): 16 s on 4 vCPUs (AMD EPYC).", "Our DFT code, r²SCAN DFPT Γ-point phonons, permittivity and Born charges with their ground state (8 atoms, 128 k-points, 432-point k-mesh for the density and further k-points of its own for the field's response): 1.8 min on 16 vCPUs (AMD EPYC).", "pydefect, finite-size charge corrections, 23 runs: 2 to 3 s each on 4 vCPUs, summing to 58 s.", "Its runs, timed or not, include those on the perfect crystal, and the semilocal search for the defect's structures."]}}